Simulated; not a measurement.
{"formula": "ScZrMoO6", "space_group": "P4_2nm", "property": "surface energy and band edges", "of": {"face": "(1 1 0)", "termination": "O, with 2 O at 0.63 Å beneath it as cut"}, "method": {"name": "r²SCAN+U (U = 2.7 eV on Mo) on a slab, with HSE06 for the band edges that are marked so", "program": "dft", "known_error": "Magnets with a gap are untested, and on ten faces of other crystals ionisation energies were on average 0.8 eV too low in r²SCAN and 0.4 eV off in HSE06, and up to 1.7 and 1.1 too low. No slab in those tests had a U."}, "notes": ["The slab was started in the crystal's magnetic order, and no other was tried at the face.", "The band edges are the crystal's own, and leave out the face's states in the gap.", "The moments are sizes, for each element's outermost atoms, however deep those lie. Each is within a sphere whose radius is about 0.4 of its atom's shortest bond, so a change in that bond at the face changes the value by that alone.", "The cut isn't flat, but goes round some atoms.", "The cut breaks 6.2 Sc–O (2.07 to 2.19 Å) and 6.2 Zr–O (2.07 to 2.17 Å) bonds per nm², for the two new faces together.", "The slab is bare and stoichiometric. A learned potential (PET-OMat) chose its cut and starting positions, from which r²SCAN+U relaxed it, with its middle held. A reconstruction may have been missed.", "The remaining notes are on the crystal's structure and ground state.", "The gap in r²SCAN+U may be too narrow, but a U on Mo or W can also open a gap in a crystal that is really a metal.", "r²SCAN+U can choose the wrong magnetic order, or give one to a crystal that really has none.", "A U can give moments to a compound with one d electron that really has none, as it does the metal SrVO₃, and VO₂, whose ions really pair."], "caution": "Some of these results are doubtful; see the notes after them.", "structure": {"cell": {"a": 4.751, "c": 9.599}, "sites": [["Sc", "2a", 0, 0, 0], ["Zr", "2a", 0, 0, 0.3408], ["Mo", "2a", 0, 0, 0.6703], ["O", "4c", 0.1926, 0.1926, 0.8297], ["O", "4c", 0.1921, 0.1921, 0.509], ["O", "4c", 0.2143, 0.2143, 0.1713]], "relaxed_in": "r²SCAN+U (U = 2.7 eV on Mo)", "starting_structure": "a calculated one from the Alexandria database", "slab": {"atoms": 216, "thickness_A": 20.2, "surface_cell": {"a": 9.6, "b": 13.44, "gamma": 90.0}}}, "values": {"surface_energy_J_per_m2": 0.9, "ionisation_energy_eV": 6.62, "electron_affinity_eV": 4.92, "ionisation_energy_hse06_eV": 6.73, "electron_affinity_hse06_eV": 4.66, "gap_at_face_eV": 1.19, "filled_surface_states_above_valence_top_eV": 0.51, "tensile_surface_stress_averaged_over_directions_N_per_m": 1.0, "outer_atoms_move_out_from_slab_middle_A": {"O": 0.09}, "moment_within_spheres_of_topmost_atoms_μB": {"Mo": 0.43}, "their_moment_within_spheres_in_the_crystal_μB": {"Mo": 0.55}}, "ground_state": {"method": "r²SCAN+U", "program": "dft", "energy_above_hull_meV_per_atom": 57, "magnetic_order": "antiferromagnetic"}, "notes_on_the_results": {"notes": ["Those differ slightly, which adds to the error of any difference between the runs, and can by itself fail a check.", "In HSE06 the crystal and the slab may have their open shells in different states, so its band edges are less sure.", "In the slab's middle, the orbitals that have a U started from the crystal's own filling. Near its faces they went on from a thinner slab's, which had started from that too. The free atoms were slightly shaken. Some or all of the outer Mo ions ended in another filling than the crystal's. The outer ions' other fillings weren't searched, and one may lie lower.", "Another cut of this face gives 0.88 J/m²."]}, "run_times": {"this_property": ["The learned potential PET-OMat, first guess at the structure, which DFT may not use (36 atoms): 12 s on 4 vCPUs (AMD EPYC).", "The learned potential PET-OMat, screening and relaxations of candidate slabs, 4 runs: from 79 s (at most 96 atoms, 1 face) to 8.2 min (at most 200 atoms, 9 faces) on 16 vCPUs, summing to 15 min.", "r²SCAN+U relaxation in a fixed cell, 11 runs (spin-polarised): from 72 s (36 atoms, 40 k-points, 6 steps) to 21 min (144 atoms, 4 k-points, cell with vacuum, 8 steps) on 16 vCPUs, summing to 1.8 h.", "r²SCAN+U single point, 17 runs (spin-polarised): from 16 s (36 atoms, 48 k-points) to 11 min (216 atoms, 6 k-points, cell with vacuum) on 16 vCPUs, summing to 58 min.", "r²SCAN+U single point (108 atoms, 48 k-points, spin-polarised, cell with vacuum): 8.9 min on 32 vCPUs (AMD EPYC).", "r²SCAN+U single point with band energies, 4 runs (spin-polarised): from 26 s (36 atoms, 45 k-points, bands at 1 k-point) to 27 min (216 atoms, 6 k-points, bands at 14 k-points, cell with vacuum) on 16 vCPUs (Intel Xeon), summing to 60 min.", "HSE06 single point with band energies, 2 runs (36 atoms, 45 k-points, bands at 6 k-points, spin-polarised): 3.0 to 4.0 min each on 32 vCPUs (Intel Xeon).", "PBEsol+U single point, 2 runs (36 atoms, 12 k-points, spin-polarised): 19 to 43 s each on 4 vCPUs (AMD EPYC).", "PBEsol+U search for the lowest filling of the orbitals (36 atoms, 12 k-points, spin-polarised, light settings): 2.3 min on 4 vCPUs (AMD EPYC).", "HSE06 single point, 2 runs (144 atoms, 2 k-points, spin-polarised, cell with vacuum): 3.8 to 4.9 h each on 32 vCPUs (Intel Xeon).", "HSE06 single point, unfinished (72 atoms, 6 k-points, spin-polarised, cell with vacuum): 20 h on 16 vCPUs (Intel Xeon).", "r²SCAN+U single point (108 atoms, 10 k-points, spin-polarised, cell with vacuum): 70 min on 16 vCPUs (Intel Xeon).", "r²SCAN+U single point (108 atoms, 48 k-points, spin-polarised, cell with vacuum): 81 min on 32 vCPUs (Intel Xeon).", "Together these used 732 vCPU-hours.", "These runs were for 5 cuts of its faces together."]}}